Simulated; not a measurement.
{"formula": "Fe3B2", "space_group": "P4/mbm", "property": "magnetic moments under pressure", "method": {"name": "r²SCAN, from cells of slightly less and more volume with the shape and atoms relaxed, at 0 K", "program": "dft", "known_error": "In our tests of r²SCAN on three strongly magnetic metals, the net moment's fall with pressure was within 12% of the measured one in two of them, but three times too small in YFe₂, and in 29 crystals whose d ln m/d ln V was 1 or more, another meta-GGA found no magnetic order in half, and typically differed by a factor of two in the rest."}, "notes": ["The remaining notes are on the crystal's structure and ground state.", "r²SCAN can give a metal moments that are too large, or that the real one lacks, and can choose the wrong order."], "values": {"log_moment_slope_with_log_volume": 0.81, "hydrostatic_bulk_modulus_GPa": 237}, "structure": {"cell": {"a": 5.525, "c": 2.896}, "sites": [["Fe", "2a", 0, 0, 0], ["Fe", "4h", 0.1757, 0.6757, 0.5], ["B", "4g", 0.3848, 0.8848, 0]], "relaxed_in": "r²SCAN", "starting_structure": "a calculated one from the Open Quantum Materials Database"}, "ground_state": {"method": "r²SCAN", "program": "dft", "energy_above_hull_meV_per_atom": 0, "magnetic_order": "ferromagnetic"}, "notes_on_the_results": {"notes": ["With 2% less and more volume (steps of 0.02 in ln V), and the shape and atoms relaxed, in the same magnetic order, the pressure changes by +4.88 and −4.60 GPa, which is a bulk modulus of 237 GPa. Each 1% of volume changes a by 0.30% and c by 0.41%.", "The integral of the spin density's size, which is 1.61 μB per atom, changes by −1.72% when squeezed and by +1.52% when stretched, so d ln m/d ln V is 0.81. The net moment changes by −0.109 and +0.089 μB per formula unit."]}, "run_times": {"this_property": ["r²SCAN relaxation in a fixed cell, 5 runs (10 atoms, 980 k-points, spin-polarised): from 9 s (1 step) to 19 s (3 steps) on 16 vCPUs (AMD EPYC), summing to 75 s."]}}